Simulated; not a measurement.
{"formula": "SrMn(CO3)2", "space_group": "R-3", "property": "altermagnetism and spin splitting", "method": {"name": "r²SCAN+U (U = 1.7 eV on Mn)", "program": "dft", "known_error": "Its classing of a given order agreed with a second analysis for all 137 antiferromagnets in our tests, so it is as sure as the calculated order and structure."}, "notes": ["These values belong to the calculated collinear order, which may well not be the real one, and another order would have others.", "The remaining notes are on the crystal's structure and ground state.", "In our tests on oxides of divalent Mn or Ni, the gap in r²SCAN with a U was mostly too narrow, by up to 1.8 eV.", "r²SCAN+U can choose the wrong magnetic order, or give one to a crystal that really has none."], "values": {"is_altermagnet": false, "largest_spin_moment_within_a_sphere_μB": 4.29}, "structure": {"cell": {"a": 4.991, "c": 16.884}, "sites": [["Sr", "3a", 0, 0, 0], ["Mn", "3b", 0, 0, 0.5], ["C", "6c", 0, 0, 0.2423], ["O", "18f", 0.0448, 0.2771, 0.2436]], "relaxed_in": "r²SCAN+U (U = 1.7 eV on Mn)", "starting_structure": "a calculated one from the Alexandria database"}, "ground_state": {"method": "r²SCAN+U", "program": "dft", "energy_above_hull_meV_per_atom": 19, "magnetic_order": "antiferromagnetic"}, "notes_on_the_results": {"notes": ["In the calculated order, spins are opposed in 2/3 of the Mn–Mn pairs at 4.99 Å and in 1/3 at 6.32 Å. The real crystal's pattern can be another.", "It isn't an altermagnet, since a translation takes one spin's atoms to the other's, which makes the two spins' bands the same at every k-point. None of the orders that were searched is one."]}}